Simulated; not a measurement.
{"formula": "ReP4", "space_group": "Pbca", "property": "orbital make-up of the electronic states", "method": {"name": "r²SCAN, with Löwdin's projections of the states", "program": "our DFT code", "known_error": "In our tests on 61 crystals, our DFT code and VASP agreed within 0.05 eV on a centre and 1 point on a share nine times in ten, but another choice of orbitals often changes a share by 10 to 60% of itself, and typically moves a centre by 0.1 eV, or by 0.3 for an early metal's d and 0.7 for a metal's p."}, "notes": ["Our DFT code projects the states on free atoms' orbitals, made orthogonal by Löwdin's method, and our own script averages over energy, so counts and shares are approximate.", "A shell's centre is the mean energy of the middle 80% of its filled states, over all its element's atoms, and its marks are the means around their 10% and 90% points. Its count includes its share of the bonds, so a formally empty shell has one too.", "Energies are from the valence-band top, and states are counted down to −12 eV, or −17 for P 3p. A shell may have gaps between its marks, so its centre is a mean and needn't be a level. Weight in a distant band can pull a mark far out, and the centre too.", "The shares of the highest filled and the lowest empty state are means over any states that are degenerate with them. Those within 0.3 eV can differ, since a flatter band nearby can outweigh that state.", "The rest of the states lies in shells that aren't named, such as most elements' outer s, or in no orbital, as between the atoms. Most metals' empty p shells aren't projected on, so their neighbours' counts and shares take in part of that weight.", "These states are calculated without spin–orbit coupling, which would split Re 5d."], "structure": {"cell": {"a": 6.252, "b": 9.267, "c": 10.877}, "sites": [["Re", "8c", 0.1219, 0.1095, 0.0757], ["P", "8c", 0.0007, 0.2086, 0.4303], ["P", "8c", 0.0618, 0.2169, 0.7355], ["P", "8c", 0.1885, 0.5524, 0.7381], ["P", "8c", 0.2435, 0.5435, 0.4185]], "relaxed_in": "r²SCAN", "starting_structure": "a calculated one from the Materials Project"}, "values": {"filled_shells": {"Re 5d": {"electrons_per_atom": 6.3, "centre_eV": -2.77, "lower_mark_eV": -6.5, "upper_mark_eV": -0.7}, "P 3p": {"electrons_per_atom": 3.4, "centre_eV": -5.15, "lower_mark_eV": -10.8, "upper_mark_eV": -2.1}}, "shares_within_0.3_eV_of_the_valence_band_top_percent": {"Re 5d": 74, "P 3p": 19, "the rest": 7}, "shares_within_0.3_eV_of_the_conduction_band_bottom_percent": {"P 3p": 44, "Re 5d": 38, "the rest": 18}, "shares_of_the_highest_filled_state_percent": {"Re 5d": 76, "P 3p": 17, "the rest": 7}, "shares_of_the_lowest_empty_state_percent": {"P 3p": 42, "Re 5d": 42, "the rest": 16}}, "ground_state": {"method": "r²SCAN", "program": "our DFT code", "energy_above_hull_meV_per_atom": 0, "magnetic_order": "none"}, "notes_on_the_results": {"notes": ["The remaining notes are on the crystal's structure and ground state.", "At its size, the gap in r²SCAN is typically 20 to 40% too narrow, by our tests, and can be under half the real one."]}, "run_times": {"this_property": ["Our DFT code, r²SCAN single point with density of states (40 atoms, 60 k-points, 270-point k-mesh for the density of states): 78 s on 16 vCPUs (AMD EPYC)."]}}